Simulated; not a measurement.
{"formula": "AgBS2", "space_group": "R3c", "property": "point defect", "of": {"defect": "Sr on Ag's site"}, "method": {"name": "r²SCAN supercell at one k-point, searched from several starting structures in PBEsol, corrected for its size, and set against HSE06's band edges", "program": "VASP 6.6.1, with our DFT code for the band edges and the permittivity, and pydefect 0.10.1 for the correction"}, "notes": ["Charges from +1 to −3 were calculated, in a supercell of 48 atoms whose images lie 10.2 Å apart. There, at one mean-value k-point, away from Γ, VASP relaxed 19 defect structures with PBEsol, and then, with r²SCAN, the best at each charge that the defect held. A relaxation stops, often at its first step in the second functional, once it is predicted to gain under 4 meV more in the first or 8 meV in the second, and that gain is counted. One that runs out of steps may have up to 50 meV left. The size correction (after Kumagai and Oba) uses a static permittivity of 5.0 to 7.4 by axis.", "Only the nearest neighbours are listed, so longer bonds may be left out.", "The remaining notes are on the crystal's structure and ground state.", "r²SCAN puts Cu's and Ag's filled d levels too high, so such a compound's gap is typically 0.6 to 1.1 eV too narrow, and can close."], "caution": "Some of these results are doubtful; see the notes after them.", "values": {"stable_charges": null, "transition_levels": null, "formation_energy_with_fermi_level_at_valence_band_top_eV": null, "formation_energy_with_fermi_level_in_mid_gap_eV": null}, "structure": {"cell": {"a": 15.517, "c": 7.322}, "sites": [["Ag", "18b", 0.0131, 0.4686, 0], ["B", "18b", 0.021, 0.1208, 0.6265], ["S", "18b", 0.0429, 0.2461, 0.6417], ["S", "18b", 0.131, 0.0229, 0.1217]], "relaxed_in": "r²SCAN", "starting_structure": "a guess, made by putting other elements into another crystal's structure, and relaxing or resizing it with learned potentials"}, "ground_state": {"method": "r²SCAN", "program": "our DFT code", "energy_above_hull_meV_per_atom": 0, "magnetic_order": "none"}, "notes_on_the_results": {"notes": ["The band edges are HSE06's, by our DFT code, 3.0 eV apart. Aligned by the mean electrostatic potential, HSE06's valence-band top lies 0.47 eV below r²SCAN's, and its conduction-band bottom 0.24 eV above r²SCAN's, whose gap is 2.33 eV with the supercell's settings. Unless it is said below, a deep level stays put while those edges move, so its depth changes by that edge's shift.", "The defect's levels aren't settled, since at a charge of −3 the whole cell rearranged. Started from the same rearrangement, the perfect supercell gains nothing that matters in PBEsol, so the rearrangement is the defect's own, and reaches too far for this cell.", "The study goes on without counting those runs of the defect, so none of the numbers below is settled. That leaves no calculated state at a charge of −3, though one there may be stable. It may lie far lower, so any formation energy below may be far too high, and any charge beyond those that were calculated is a guess. As the Fermi level rises through the gap, the defect's charge goes from +1 to 0, then −1. (+1/0) lies 2.34 eV above the valence-band top and 0.69 eV below the conduction-band bottom: its electron traps itself on a single B (one with 3 S neighbours). That comes from the closed shell's own orbital, counted from the band edge, which avoids the self-interaction that spreads such a carrier. This level moves with that edge, so HSE06's shift is no part of its depth. In our tests an electron that spreads this far over its neighbours came out up to 1 eV deeper than in HSE06, where that charge often wasn't stable. (0/−1) lies 2.45 eV above the valence-band top and 0.59 eV below the conduction-band bottom. A missing state could only deepen the donor level.", "At a charge of +1, it has 5 S at 2.86 to 3.27 Å and 1 B at 3.40 Å, where Ag had 5 S at 2.51 to 3.30 Å and 1 B at 3.30 Å. At a charge of −1, it has 5 S at 2.92 to 3.49 Å, 2 Ag at 3.19 to 3.42 Å and 2 B at 3.28 to 3.34 Å, where Ag had 5 S at 2.51 to 3.30 Å and 2 B at 3.30 to 3.43 Å, and lies 0.5 Å off the site, and one Ag atom has moved 1.4 Å towards the defect's site. At a charge of 0 the defect has the trapped electron. 34% of its orbital is on one B, with 10% on one S, 9% on one Sr and 7% on another B nearby. The first B's 3 bonds to S, of 1.81 Å, lengthen by 0.03 Å. The B moves 0.21 Å out of the plane of those three.", "Formation energy, not settled: 1.51 eV with the Fermi level in mid-gap (−0.01 eV at the valence-band top and 1.75 eV at the conduction-band bottom), under the conditions of growth that favour the defect most, with chemical potentials, counted from the elements at 0 K, of −4.73 eV for Sr and 0.00 eV for Ag, in equilibrium with elemental Ag and solid SrB₂S₄ from the Materials Project. Where the energy is below zero, the defect would form until it had moved the Fermi level.", "At a charge of 0 the defect can capture a hole from the valence-band top, which frees 2.34 eV. Its luminescence isn't settled, since its levels aren't, so these numbers are only for information. The atoms then move, by 5.5 amu^½ Å in mass-weighted distance, and give 0.55 eV to phonons, so the emission peaks at 1.80 eV. Of that relaxation, 0.09 eV is the correction for the cell's size, mostly for the ions' polarisation beyond it. The motion and its forces are only those within the cell. By the forces that set off that motion, the phonons' mean energy is 56 meV, and so the Huang–Rhys factor is 9.7. That makes the band 0.41 eV wide at half its height in the cold, and 0.46 eV at 300 K. The two states' parabolas cross 1.5 eV up, which is the classical barrier to capture without light. Any error in HSE06's gap passes into these energies.", "At a charge of −3 at least one starting structure didn't settle, or rearranged the whole cell, and is left out.", "These further numbers aren't settled. A state at a charge of −3 isn't counted, since the whole cell rearranged. If it is counted, then by r²SCAN's own states, at +1, 0, −1, −2 and −3, without the trapped one, (+1/−3) lies 0.78 eV below the conduction-band bottom.", "The remaining notes are on the crystal's structure and ground state.", "Only estimates put some other structures of this formula higher, so one may still be lower. They rest partly on stored DFT results in our DFT code's r²SCAN+rVV10, shifted by a fit to the scale of our DFT code's r²SCAN, and partly on a structure that a learned potential relaxed, and DFT didn't."], "on_the_method": {"known_error": "Twenty donors' levels were 0.15 eV from measured ones on average, but the seven deeper than 0.1 eV were 0.4 off and the worst 1.4; formation energies were 0.5 eV off for Schottky and Frenkel pairs, nearly all in halides, and a like calculation of neutral oxygen vacancies was 0.8 eV off."}}, "run_times": {"this_property": ["Our DFT code, r²SCAN single point (24 atoms, 28 k-points): 29 s on 4 vCPUs (Intel Xeon).", "Our DFT code, HSE06 single point with band energies (24 atoms, 28 k-points, bands at 2 k-points): 3.8 min on 16 vCPUs (AMD EPYC).", "Our DFT code, r²SCAN single point with band energies (24 atoms, 54 k-points, bands at 4 k-points): 52 s on 4 vCPUs (Intel Xeon).", "Our DFT code, r²SCAN DFPT Γ-point phonons, permittivity and Born charges with their ground state (24 atoms, 32 k-points, further k-points of its own for the field's response): 95 s on 16 vCPUs (AMD EPYC).", "pydefect, finite-size charge corrections, 27 runs: 2 to 3 s each on 4 vCPUs (Intel Xeon), summing to 55 s.", "Its runs, timed or not, include those on the perfect crystal, and any on an element, but not those behind its hull of competing phases."]}}